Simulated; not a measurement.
{"formula": "Yb4As3", "space_group": "I-43d", "property": "plasma frequency and Fermi velocity", "method": {"name": "r²SCAN", "program": "The DFT code and BoltzTraP2 26.3.1", "known_error": "In our tests on 28 metals, its plasma frequencies missed the measured ones by 13% in the median and were mostly too high, most of all in the magnets Fe and FeSn, at 1.7 and 2.6 times the measured."}, "notes": ["BoltzTraP2 interpolated the bands from 189 irreducible k-points. The sums over the Fermi surface are at 300 K, without spin–orbit coupling, averaged over magnetic domains. The plasma frequency is Drude's, unscreened. All electrons are taken to have one mean free path λ, which isn't calculated. Correlations that make electrons heavier are left out.", "These are the figures of the magnetic order that is given, and can change much with that order.", "The remaining notes are on the crystal's structure and ground state.", "r²SCAN binds trivalent Yb too weakly, by about 0.6 eV for each Yb atom beyond its usual error, and divalent YbCl₂ by 0.4, in our tests against measurement."], "caution": "Some of these results are doubtful; see the notes after them.", "structure": {"cell": {"a": 8.755}, "sites": [["Yb", "16c", 0.0676, 0.0676, 0.0676], ["As", "12a", 0.375, 0, 0.25]], "relaxed_in": "r²SCAN", "starting_structure": "a measured one from the Crystallography Open Database"}, "values": {"plasma_frequency_eV": 0.66, "rms_fermi_velocity_1e5_m_per_s": 0.41, "resistivity_times_mean_free_path_1e-16_ohm_m2": 74.4, "spin_polarisation_of_current_percent": -23}, "ground_state": {"method": "r²SCAN", "program": "dft", "energy_above_hull_meV_per_atom": 0, "magnetic_order": "ferromagnetic", "kind_of_order_is_decided_in_this_method": false}, "notes_on_the_results": {"notes": ["The mean plasma frequency is 0.41 eV for the majority spin and 0.52 eV for the minority spin, which add in squares. In these sums the two spins have 0.02 and 2.41 states per eV and atom, with root-mean-square velocities of 2.69 and 0.32 × 10⁵ m/s. With one relaxation time, the current's spin polarisation is 23%, in favour of the minority spin.", "r²SCAN puts ytterbium's filled 4f states too high, so the real crystal may be a semiconductor, with no Fermi surface.", "The remaining notes are on the crystal's structure and ground state.", "The crystal's relaxation began in space group R3c with 14 atoms in the primitive cell, and ended within 0.03 Å of the higher symmetry of space group I-43d.", "The magnetic order is undecided, since the lowest states are too close to rank with confidence. DFT often gives a metal weak moments that the real one lacks, so this one's may not be real.", "r²SCAN puts ytterbium's filled 4f states too high, which often closes a gap, and then makes its magnetic order unreliable. In that functional the crystal's electrons nearly fill whole bands, so the real one may well be a semiconductor.", "Spin–orbit coupling takes the ground state's density of states at the Fermi level from 2.10 to 5.51 per eV per atom. So large a change may come from a sharp peak, and is then unreliable.", "Spin–orbit coupling takes the ground state's largest spin moment from 0.24 to 0.13 μB.", "Its moment on Yb probably comes from its 4f states lying too high, since divalent Yb has none."]}, "run_times": {"this_property": ["r²SCAN single point with band energies, 7 runs (14 atoms, 256 k-points, spin-polarised): from 17 min (bands at 85 k-points) to 26 min (bands at 189 k-points) on 16 vCPUs (Intel Xeon), summing to 2.5 h.", "BoltzTraP2, band interpolation and Boltzmann transport, 3 runs (14 atoms): from 16 s (54 bands, 32 irreducible k-points) to 19 s (53 bands, 85 irreducible k-points) on 4 vCPUs (Intel Xeon), summing to 52 s.", "Together these used 40 vCPU-hours."]}}